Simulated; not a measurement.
{"series": "Ti(CH3CH(CH3)O)4* → Ti(CH3CH(CH3)O)3(CH3C(CH3)O)* + H* on C54-TiSi₂(111)", "what_changes": "the layer that covers the face", "about": "These values are gathered from the members' own records, and the series may have further members that aren't given here. A pair of members is compared in the methods that have both. The methods disagree on it if two put it in opposite orders, each by more than any stated margin, and it's otherwise too close to tell if one is within that margin. Signs are counted likewise. A percentage is null where the mean size is within the margin. Agreement between methods doesn't show that they're right.", "quantities": [{"quantity": "the top above the free molecule, in eV", "methods_and_checks": ["Plane-wave PAW DFT. rev-vdW-DF2 made the structures and vibrations, from starts that learned potentials proposed, and r²SCAN+rVV10, optB88-vdW and RPBE are single points on those structures. optB88-vdW is close kin to rev-vdW-DF2, so their agreement shows little. RPBE has no dispersion, so it binds large fragments too weakly, to the slab and to each other. A star marks what is adsorbed. Energies are electronic, with no zero-point energy unless they say so. PET-MAD ran with D3 dispersion. A covered cell keeps its whole layer, and no barrier to getting through that is counted. Against 15 barriers of small molecules on Ru, Rh, Ir and NiAl, derived from measurements (three are those of functionals that match molecular beams, one of them RPBE), the mean absolute error was 0.41 eV (46% of the mean size) in rev-vdW-DF2, 0.50 (55%) in r²SCAN+rVV10, 0.35 (39%) in optB88-vdW and 0.16 (18%) in RPBE. On average rev-vdW-DF2 put the 7 from the gas 0.56 eV (77%) too low, the 5 splittings on the surface 0.29 eV (31%) too low and the 3 recombinations 0.28 eV (22%) too high. In rev-vdW-DF2, 29 differences between them of over 0.2 eV (0.87 on average) were 58% off, and 86% had the right sign. So rev-vdW-DF2 missed our pass mark (0.2 eV and 25%, with differences under 50% off and 85% right in sign). RPBE met it. Trends between faces are barely tested. No measured case had a halogen, a precursor or a large ligand, or was on Mo or a silicide. That check is of clean faces. Among spectators only two values were checked, water's binding among O on Ru and CO's barrier to burning among O on Rh (with 0.44 of a layer, against the measured 0.5), and the mean absolute error was 0.18 eV (20% of the mean size) in rev-vdW-DF2, 0.33 (37%) in r²SCAN+rVV10, 0.18 (21%) in optB88-vdW and 0.27 (30%) in RPBE. These are too few for a pass."], "members": [{"member": "none", "rev-vdW-DF2": -0.77, "r²SCAN+rVV10": -0.87, "optB88-vdW": -0.95, "RPBE": 1.95}, {"member": "CH3CH(CH3)O*, 5 in the cell, or 2.8 a nm²", "note": "Its own record lists doubts.", "rev-vdW-DF2": 0.74, "r²SCAN+rVV10": 0.74, "optB88-vdW": 0.27, "RPBE": 2.79}, {"member": "N(CH3)2*, 6 in the cell, or 3.3 a nm²", "rev-vdW-DF2": 0.91, "r²SCAN+rVV10": 0.91, "optB88-vdW": 0.55, "RPBE": 2.2}, {"member": "I*, 8 in the cell, or 4.4 a nm²", "rev-vdW-DF2": 0.49, "r²SCAN+rVV10": 0.68, "optB88-vdW": 0.19, "RPBE": 2.74}, {"member": "Cl*, 14 in the cell, or 7.7 a nm²", "note": "Its own record lists doubts. ", "rev-vdW-DF2": 0.63, "r²SCAN+rVV10": 0.64, "optB88-vdW": 0.3, "RPBE": 3.36}, {"member": "Si*, 16 in the cell, or 8.8 a nm²", "note": "Its own record lists doubts.", "r²SCAN+rVV10": -0.2, "optB88-vdW": -0.23, "RPBE": 1.89}, {"member": "H*, 24 in the cell, or 13.2 a nm²", "note": "Its own record lists doubts. ", "optB88-vdW": -0.4, "RPBE": 2.62}, {"member": "Ti*, 32 in the cell, or 17.6 a nm²", "note": "On the lowest proposed path DFT couldn't converge this step's saddle, so the barrier is only an estimate, which may be too high or too low. Its own record lists doubts.", "rev-vdW-DF2": -4.96, "r²SCAN+rVV10": -5.14, "optB88-vdW": -5.12, "RPBE": -1.53}]}]}